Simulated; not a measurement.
{"formula": "Sr17Ca12", "space_group": "I-43m", "property": "magnetic ground state among collinear orders", "method": {"name": "r²SCAN", "program": "dft", "known_error": "On metals with no moment on V to Ni or in an f shell in our tests, it told rightly whether a magnet has a net moment or is an antiferromagnet in 4 of 7, gave moments to 7 of 18 that have no magnetic order, and made weak magnets' moments several times too large. Its competing phases and elements may have used any of our builds. Put on one zero, their energies agreed within 0.13 meV per atom in nine of ten, but about one magnetic run in fifty ended in another state."}, "notes": ["The moments are spins alone, and a site's is that within a sphere whose radius is about 0.4 of its atom's shortest bond.", "A label such as Sr2 counts that element's sites, in the structure's order."], "caution": "Some of these results are doubtful; see the notes after them.", "values": {"magnetic_order": "ferromagnetic", "kind_of_order_is_decided_in_this_method": false, "net_moment_μB_per_formula_unit": 0.72, "magnetisation_T": 0.006, "site_moments_μB": {"Sr2": [0.04, -0.04], "Sr3": 0.02}, "spin_polarisation_at_fermi_level_percent": -3, "list_of_orders_from_another_structure_or_filling": [{"order": "parallel spins with another filling of the orbitals", "energy_meV_per_magnetic_atom": -22}, {"order": "weak moments", "energy_meV_per_magnetic_atom": -17.4}, {"order": "parallel spins", "energy_meV_per_magnetic_atom": 0}, {"order": "no moments", "energy_meV_per_magnetic_atom": 19.6}]}, "structure": {"cell": {"a": 14.436}, "sites": [["Sr", "2a", 0, 0, 0], ["Sr", "8c", 0.1786, 0.1786, 0.1786], ["Sr", "24g", 0.1388, 0.1388, 0.4551], ["Ca", "24g", 0.0917, 0.0917, 0.7227]], "relaxed_in": "r²SCAN", "starting_structure": "a calculated one from the Alexandria database"}, "ground_state": {"method": "r²SCAN", "program": "dft", "energy_above_hull_meV_per_atom": 31}, "notes_on_the_results": {"notes": ["By their coarse meshes of k-points, the list's energies can be several meV off.", "The runs in the list of orders had another structure, spin state or filling of the orbitals than the ground state, so their energies don't measure the coupling of its spins.", "The polarisation is averaged over about 0.1 eV, and is negative since it favours the minority spin.", "The magnetic order is undecided, since the lowest states are too close to rank with confidence. One of them has no net moment, and the values are for another. DFT often gives a metal weak moments that the real one lacks, so this one's may not be real.", "No state is clearly lower than this one, of those found from nine collinear starts. The list's distances and energies, per magnetic atom, are from rougher runs with fewer k-points, on the structure to which parallel spins first relaxed. The lowest of them is this state. The list leaves out further states, from +16.9 up. One rougher run, whose opposed spins are slight within the atomic spheres, ended 0.1 meV per magnetic atom below parallel spins, and isn't counted among the other states. The atoms that count as magnetic here are 59% of the Sr.", "Parallel spins gain 25 meV per magnetic atom by a distortion that changes the crystal's symmetry, to which an opposed start led. No other order was obtained there, so none is compared with it.", "A distortion to a lower symmetry strains the crystal by up to 0.3% and shifts atoms by up to 0.04 Å, which is averaged out in the structure that is given."]}}